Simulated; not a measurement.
{"formula": "CaMnTa2N4", "space_group": "Cmcm", "property": "electric field gradients and quadrupole couplings", "method": {"name": "r²SCAN", "program": "dft", "known_error": "In our tests on 74 crystals, none a known magnet or with a U, 83 quadrupole couplings lay typically 10% from the measured ones, but small ones can be far off, and in four salts with nearly degenerate d orbitals Fe's Mössbauer splittings were mostly 1.6 to 3 times too large."}, "notes": ["The gradients are for atoms at rest. Vzz is the tensor's principal value of largest size. A coupling is the size of eQVzz/h, for the isotope's tabulated quadrupole moment Q (Stone, IAEA, INDC(NDS)-0833, 2021). A site's number counts its element's sites in the structure's order.", "Spin–orbit coupling is left out, which can move the gradients at and beside Ta. In our tests it moved some heavy elements' by next to nothing, and Bi's in Bi₂Se₃ by over half.", "The gradients are those of the magnetic state, whose order, uneven filling of the orbitals or slight distortion can give a site a gradient or an asymmetry that the structure's symmetry forbids. Where it makes a site's atoms differ, the largest is given. An NQR line leaves out the hyperfine field of that order, which would split it.", "The remaining notes are on the crystal's structure and ground state.", "A non-collinear magnetic order, of which none was calculated, may be lower.", "r²SCAN can give a metal moments that are too large, or that the real one lacks, and can choose the wrong order."], "caution": "Some of these results are doubtful; see the notes after them.", "structure": {"cell": {"a": 3.126, "b": 10.697, "c": 10.907}, "sites": [["Ca", "4c", 0, 0.1036, 0.25], ["Mn", "4c", 0, 0.8349, 0.25], ["Ta", "8f", 0, 0.3701, 0.0482], ["N", "4a", 0, 0, 0], ["N", "4c", 0, 0.4399, 0.25], ["N", "8f", 0, 0.2716, 0.609]], "relaxed_in": "r²SCAN", "starting_structure": "a calculated one from the Alexandria database"}, "values": {"sites": {"Ca": {"Vzz_1e21_V_per_m2": 3.47, "asymmetry": 0.32, "isotope": "43Ca", "quadrupole_coupling_size_MHz": 3.42, "highest_NQR_line_MHz": 0.725}, "Mn": {"Vzz_1e21_V_per_m2": -2.25, "asymmetry": 0.77, "Vzz_axis": "towards a neighbouring N", "isotope": "55Mn", "quadrupole_coupling_size_MHz": 18.0, "highest_NQR_line_MHz": 4.93}, "Ta": {"Vzz_1e21_V_per_m2": -8.93, "asymmetry": 0.24, "isotope": "181Ta", "quadrupole_coupling_size_MHz": 685, "highest_NQR_line_MHz": 146}, "N1": {"Vzz_1e21_V_per_m2": 1.32, "asymmetry": 0.33, "isotope": "14N", "quadrupole_coupling_size_MHz": 0.652, "highest_NQR_line_MHz": 0.543}, "N2": {"Vzz_1e21_V_per_m2": -1.31, "asymmetry": 0.87, "isotope": "14N", "quadrupole_coupling_size_MHz": 0.648, "highest_NQR_line_MHz": 0.628}, "N3": {"Vzz_1e21_V_per_m2": -1.13, "asymmetry": 0.09, "isotope": "14N", "quadrupole_coupling_size_MHz": 0.557, "highest_NQR_line_MHz": 0.429}}}, "ground_state": {"method": "r²SCAN", "program": "dft", "energy_above_hull_meV_per_atom": 95, "magnetic_order": "antiferromagnetic"}, "notes_on_the_results": {"notes": ["By Löwdin's projections, Mn's d orbitals hold 5.63 electrons, and dxy + dx²−y² − (dxz + dyz)/2 − dz² is −0.11, with z along the axis of Vzz. These counts move charge from anions to cations, so they compare only between sites with like neighbours, and to about 0.03 electron. A positive imbalance makes Vzz more positive, but uneven p orbitals, which aren't counted, often outweigh it.", "At Ca, Ta, N1, N2 and N3, a coarser mesh of k-points may change the gradient by up to a quarter, or by 0.04 × 10²¹ V/m² where it is small.", "Where the asymmetry is near 1, Vzz's sign and axis say little.", "The remaining notes are on the crystal's structure and ground state.", "In its magnetic order, a distortion strains the crystal by up to 0.2% and shifts atoms by up to 0.05 Å, which is averaged out in the structure that is given.", "The ground state's bands, in r²SCAN, touch or overlap only slightly, and that functional can close a real gap."]}, "run_times": {"this_property": ["r²SCAN single point with electric field gradients, 2 runs (32 atoms, spin-polarised): 45 s (168 k-points) and 76 s (288 k-points) on 16 vCPUs (AMD EPYC).", "r²SCAN single point (32 atoms, 288 k-points, spin-polarised): 1.9 min on 16 vCPUs (AMD EPYC).", "Together these used 62 vCPU-minutes."]}}